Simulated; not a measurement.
{"formula": "Be2GeSiAs4", "space_group": "I-4", "property": "piezoelectric response", "method": {"name": "r²SCAN, from the Berry phases and stresses of strained cells, the Born charges and the vibrations at Γ, at 0 K", "program": "dft", "known_error": "In our tests of r²SCAN on three crystals like wurtzite, d₃₃ was 2 to 20% from the measured one, and a soft crystal's coefficients, or those whose electrons' and atoms' parts largely cancel, can be much further off."}, "notes": ["The coefficients are the independent ones of one domain, in Voigt's notation, with x along a and y in the plane of a and b. e is for a held strain, and d for a free crystal."], "caution": "Some of these results are doubtful; see the notes after them.", "values": {"largest_longitudinal_e_C_per_m2": 0.18, "largest_longitudinal_d_pC_per_N": 1.2, "largest_shear_d_pC_per_N": 2.2, "size_of_hydrostatic_d_pC_per_N": 0.0, "largest_longitudinal_g_mV_m_per_N": 12.0, "largest_thickness_coupling_k2_percent": 0.2, "largest_shear_thickness_coupling_k2_percent": 0.3, "largest_clamped_film_e31f_C_per_m2": 0.16, "largest_harvesting_figure_GPa": 0.3, "e_C_per_m2": {"e14": -0.16, "e15": 0.0, "e31": -0.02, "e36": -0.15}, "d_pC_per_N": {"d14": -2.2, "d15": -0.1, "d31": -0.2, "d36": -2.0}, "elastic_constants_GPa": {"C11": 140, "C12": 50.5, "C13": 49.8, "C33": 143, "C44": 74.0, "C66": 74.3, "C16": 0.3}}, "structure": {"cell": {"a": 5.367, "c": 10.745}, "sites": [["Be", "2a", 0, 0, 0], ["Be", "2c", 0, 0.5, 0.25], ["Ge", "2b", 0, 0, 0.5], ["Si", "2d", 0, 0.5, 0.75], ["As", "8g", 0.2274, 0.2441, 0.1273]], "relaxed_in": "r²SCAN", "starting_structure": "a calculated one from the Open Quantum Materials Database"}, "ground_state": {"method": "r²SCAN", "program": "dft", "energy_above_hull_meV_per_atom": 0, "magnetic_order": "none"}, "notes_on_the_results": {"notes": ["The longitudinal e is largest in size along (x, y, z) = (0.60, 0.56, 0.58), at −0.18 C/m². Of that, −0.57 comes from the electrons with the atoms held, and +0.39 from the atoms' shifts.", "A plate's most nearly longitudinal thickness vibration has a coupling k² of up to 0.2%, with the plate's normal along (x, y, z) = (0.60, 0.56, 0.57). Along it, the static permittivity with the cell held is 11.4, and the stiffness against stretching is 179 GPa. A shear thickness vibration's k² is up to 0.3%, with the normal along (x, y, z) = (0.71, 0.71, 0.00). Its motion is along (x, y, z) = (0.00, 0.00, 1.00), with an e of 0.16 C/m² in size and a stiffness at zero field of 74.0 GPa. The static permittivity along that normal is 11.3.", "In a film that its substrate holds in the plane, the transverse coefficient e₃₁,f, which is the charge on its faces for a stretch in the plane, is up to 0.16 C/m² in size, with the film's normal along (x, y, z) = (1.00, 0.00, 0.03). With that normal, e₃₁,f is +0.16 C/m² for a stretch along (x, y, z) = (0.02, 0.71, −0.71), against −0.16 for one across that. Of the +0.16, +0.49 comes from the electrons with the atoms held, and −0.33 from the atoms' shifts. The harvesting figure e₃₁,f²/ε is up to 0.3 GPa, with the normal along (x, y, z) = (1.00, 0.00, 0.03), where the film's relative permittivity is 11.3.", "In size, the largest longitudinal d is 1.2 pC/N, along (x, y, z) = (0.60, 0.55, 0.58). The largest voltage coefficient g of a plate with electrodes on its faces, which is d over the free crystal's permittivity, both along its normal, is 12.0 mV m/N, along (x, y, z) = (0.61, 0.55, 0.57). The largest shear coefficient of any cut is 2.2 pC/N in size, with the field along a, and the shear in the plane normal to the field. The crystal isn't polar, so an equal pressure on all sides gives no polarisation.", "The electrons' and the atoms' parts largely cancel, so e and the figures that follow from it are rough.", "The remaining notes are on the crystal's structure and ground state.", "At its size, the gap in r²SCAN is typically 20 to 40% too narrow, by our tests, and can be under half the real one."]}, "run_times": {"this_property": ["r²SCAN DFPT Γ-point phonons, permittivity and Born charges with their ground state (8 atoms, 128 k-points, 128-point k-mesh for the field's response in a reduced basis): 3.7 min on 16 vCPUs (AMD EPYC).", "r²SCAN single point with Berry-phase polarisation, 5 runs (8 atoms, 6×6×6 k-mesh): 27 to 54 s each on 4 vCPUs (AMD EPYC), summing to 3.4 min.", "Together these used 72 vCPU-minutes."]}}